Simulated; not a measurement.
{"formula": "RbPaOS2", "space_group": "P2_1/m", "property": "Bader charges", "method": {"name": "r²SCAN+rVV10, with Bader's analysis of the density", "program": "our DFT code", "known_error": "In our tests on over 100 crystals, our DFT code's and VASP's mean charges of an element differed by 0.01 e in the median, and by about 0.3 e at most, in perchlorates, where our DFT code's match a calculation with all the electrons."}, "notes": ["A Bader charge is not an oxidation state: in a salt it's usually smaller, and in an alloy it also counts how the atoms share the space.", "Our own script averages the atoms' charges, and gives any maximum of the density on a bond between two like atoms of a non-metal or metalloid to those atoms.", "The values leave out spin–orbit coupling.", "The remaining notes are on the crystal's structure and ground state.", "Few compounds of Pa have been made, so a missing competing phase is likelier than usual.", "The gap in r²SCAN+rVV10 is typically 20 to 30% too narrow, by our tests.", "With spin–orbit coupling a gap in r²SCAN+rVV10 is usually too narrow, so it needn't be nearer the real one than the gap without."], "values": {"mean_charges_e": {"Rb": 0.85, "Pa": 2.55, "O": -1.12, "S": -1.14}, "mean_basin_volumes_Å3": {"Rb": 27.9, "Pa": 18.8, "O": 19.4, "S": 34.1}}, "structure": {"cell": {"a": 7.701, "b": 4.134, "c": 8.853, "beta": 105.75}, "sites": [["Rb", "2e", 0.1973, 0.25, 0.3101], ["Pa", "2e", 0.3085, 0.25, 0.8208], ["O", "2e", 0.0572, 0.25, 0.7656], ["S", "2e", 0.6592, 0.25, 0.3639], ["S", "2e", 0.6762, 0.25, 0.9615]], "relaxed_in": "r²SCAN+rVV10", "starting_structure": "a calculated one from the Alexandria database"}, "ground_state": {"method": "r²SCAN+rVV10", "program": "our DFT code", "energy_above_hull_meV_per_atom": 56, "magnetic_order": "none"}, "run_times": {"this_property": ["Our DFT code, r²SCAN+rVV10 single point with Bader charges (10 atoms, 144 k-points): 15 s on 16 vCPUs (Intel Xeon)."]}}